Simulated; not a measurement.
{"material": "amorphous Zr₆₉Si₂₅Hf₆ oxide", "nominal_atomic_percent": {"Hf": 2.0, "O": 66.67, "Si": 8.33, "Zr": 23.0}, "how_its_cells_were_made": "The learned potential PET-MAD-S 1.6 cooled 6 melts of about 100 atoms (starting temperature 3900 to 4400 K) at 86 to 96 K/ps, with its pressure corrected to DFT's, to 45% of their starting temperature, and then to 300 K in a few ps. VASP, in r²SCAN+rVV10 without spin, then relaxed each glass's atoms and volume at 0 K. Springs kept the hot anions from pairing. So fast a quench leaves more disorder than a real glass has, and the composition may really crystallise or unmix.", "cell": "Number 6 of 6. One cell's values scatter about the glass's.", "atoms_in_the_cell": {"Hf": 2, "O": 66, "Si": 8, "Zr": 23}, "structure": {"method": "A learned potential's quench, last relaxed in r²SCAN+rVV10 by our DFT code.", "cubic_cell_side_angstrom": 10.668, "positions_angstrom": {"Hf": [[4.89, 5.92, 7.41], [9.25, 1.96, 2.65]], "O": [[6.49, 5.97, 8.7], [3.87, 8.41, 3.02], [9.83, 9.71, 4.9], [0.84, 2.58, 9.31], [3.22, 6.58, 6.27], [9.97, 2.48, 4.48], [4.91, 1.35, 10.3], [1.68, 7.48, 1.24], [0.64, 4.84, 2.33], [1.43, 0.52, 4.74], [2.93, 2.5, 4.66], [7.92, 1.07, 3.98], [1.76, 8.94, 5.67], [0.35, 9.49, 0.47], [8.46, 5.07, 6.0], [2.57, 10.22, 1.36], [5.99, 7.94, 7.28], [5.67, 6.15, 5.53], [1.14, 9.15, 3.19], [0.65, 5.05, 10.45], [4.86, 0.58, 3.88], [4.02, 8.0, 0.23], [1.93, 6.58, 3.78], [6.82, 8.92, 3.23], [3.3, 9.19, 8.07], [9.82, 0.77, 10.0], [5.48, 9.98, 1.23], [10.11, 2.97, 1.03], [9.98, 6.23, 4.21], [3.48, 6.59, 8.77], [6.13, 3.14, 5.04], [0.05, 0.94, 7.04], [6.14, 3.38, 9.57], [8.24, 1.72, 6.82], [1.61, 4.82, 7.99], [3.64, 0.33, 6.23], [8.89, 4.04, 9.16], [10.33, 3.52, 7.01], [6.13, 4.57, 1.12], [8.4, 7.67, 5.73], [2.46, 2.45, 1.3], [8.26, 9.38, 10.48], [5.82, 6.56, 3.16], [2.4, 2.33, 7.3], [2.36, 0.41, 9.57], [4.07, 4.8, 3.93], [3.29, 3.68, 9.56], [6.8, 9.96, 5.87], [7.92, 0.92, 1.33], [5.48, 1.37, 7.68], [3.38, 5.0, 1.22], [4.76, 2.93, 2.44], [5.71, 9.65, 9.14], [0.67, 9.28, 8.01], [7.96, 3.69, 3.29], [8.62, 9.33, 8.01], [0.1, 0.84, 2.21], [6.75, 7.16, 0.25], [8.98, 6.92, 9.2], [10.59, 6.57, 6.78], [8.96, 5.35, 0.98], [0.94, 7.13, 9.22], [4.51, 4.03, 7.08], [7.51, 1.18, 9.39], [4.56, 8.72, 5.34], [1.24, 4.28, 4.61]], "Si": [[6.0, 1.81, 9.16], [0.71, 9.71, 4.65], [0.71, 5.58, 3.79], [8.33, 0.31, 10.54], [9.36, 6.39, 5.71], [10.35, 4.58, 1.0], [2.08, 3.38, 8.56], [1.45, 9.02, 1.59]], "Zr": [[6.56, 7.91, 5.06], [7.41, 5.14, 10.32], [2.53, 6.29, 10.57], [4.02, 9.98, 10.39], [9.57, 2.22, 8.39], [2.0, 7.58, 7.5], [6.01, 4.42, 3.2], [10.14, 8.67, 9.47], [10.39, 5.34, 8.49], [8.68, 10.4, 6.34], [2.75, 3.65, 2.95], [1.96, 0.13, 7.61], [5.13, 9.84, 7.15], [1.06, 1.23, 0.5], [3.4, 10.04, 4.22], [8.18, 3.18, 5.33], [0.97, 2.48, 5.61], [6.51, 0.16, 2.89], [4.48, 2.43, 6.01], [5.54, 7.96, 1.66], [4.52, 3.35, 0.43], [3.82, 6.77, 4.34], [7.1, 8.02, 9.03]]}}, "density": {"method": "The volume that VASP's r²SCAN+rVV10 gave after the learned potential's quench.", "known_error": "It was 4% from the measured density (root mean square) in 45 oxide glasses and dense films.", "g_per_cm3": 5.11}, "thermal_conductivity": {"method": "Calculated by the harmonic theory of Allen and Feldman, in r²SCAN+rVV10 without spin, by our plane-wave PAW DFT code. That relaxed the cell's atoms again at its volume, to 0.003 eV/Å, and found its force constants by perturbation theory, at 500 eV and Γ. They were interpolated to 4×4×4 wavevectors, with the long-ranged forces of the Born charges. A mode's diffusivity sums its couplings to the others by the heat flux, and we gave that sum's delta function a Gaussian's standard deviation of 1.2 meV, which is four spacings of the lower half of the modes. The modes have Bose–Einstein statistics, and the structure is frozen at every temperature. Anharmonicity, the long free paths of sound waves, any electrons' heat and a film's interfaces are left out.", "known_error": "It usually reads low, and it failed its check on films. For about 55 bulk oxide glasses at room temperature, it gave a median 0.8 of the measured value, and 0.65 to 1.1 for eight in ten. About a quarter of those were measured as diffusivities, which we multiplied by our own heat capacities. For 19 oxide and nitride films the median was 0.8 too, but that range was 0.5 to 1.6, and it predicted the changes between one laboratory's films no better than assuming none. In–Zn and In–Ga–Zn oxides read 0.45 to 0.75, and no oxide of Hf or Zr could be checked. Other temperatures are nearly unchecked, and the cold values can be much lower still, as Si₃N₄'s was at 100 K.", "at_300_k_w_per_m_k": 0.94, "along_x_y_and_z_at_300_k_w_per_m_k": [0.928, 0.918, 0.974], "by_temperature_w_per_m_k": {"100 K": 0.456, "150 K": 0.645, "200 K": 0.779, "250 K": 0.873, "300 K": 0.94, "400 K": 1.02, "500 K": 1.07, "600 K": 1.1}}, "dielectric_response": {"method": "Perturbation theory in r²SCAN+rVV10 by our DFT code, on a shifted 2×2×2 mesh, with the ions' part from the harmonic modes at Γ. One soft mode can dominate that part in a cell.", "known_error": "These weren't themselves checked against measurements. In 356 oxide cells both constants were a median 2% above those of a method in VASP, whose static constant erred by about 25% against measured oxides. That one was 1.6 to 1.8 times too high for five of nine films with much La or Zr, and only 0.4 to 0.6 of the four highest measured constants, those of Nb₂O₅, SrTa₂O₆, LaLuO₃ and a bismuth borate.", "electronic_dielectric_constant": 4.15, "static_dielectric_constant": 17.7, "mean_born_charges_e": {"Hf": 5.12, "O": -2.35, "Si": 3.64, "Zr": 5.05}}, "run_times": ["r²SCAN+rVV10 relaxation, perturbation theory with a field and Allen–Feldman sums in our DFT code (99 atoms): 561 s on 16 vCPUs (AMD EPYC)."]}